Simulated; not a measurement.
{"formula": "TiRhZn2", "space_group": "P2_1/m", "property": "Bader charges", "method": {"name": "r²SCAN, with Bader's analysis of the density", "program": "our DFT code", "known_error": "In our tests on over 100 crystals, our DFT code's and VASP's mean charges of an element differed by 0.01 e in the median, and by about 0.3 e at most, in perchlorates, where our DFT code's match a calculation with all the electrons."}, "notes": ["Sites are numbered by element in the order of the structure's list, and are given only where an element's atoms differ by 0.05 e or more.", "A Bader charge is not an oxidation state: in a salt it's usually smaller, and in an alloy it also counts how the atoms share the space.", "Our own script averages the atoms' charges, and gives any maximum of the density on a bond between two like atoms of a non-metal or metalloid to those atoms.", "Electrons between the atoms, as in an electride, count as an atom's unless the density has a maximum there."], "structure": {"cell": {"a": 5.328, "b": 4.272, "c": 5.423, "beta": 112.55}, "sites": [["Ti", "2e", 0.1383, 0.25, 0.367], ["Rh", "2e", 0.6506, 0.25, 0.3742], ["Zn", "2e", 0.1859, 0.25, 0.8759], ["Zn", "2e", 0.6709, 0.25, 0.8644]], "relaxed_in": "r²SCAN", "starting_structure": "a calculated one from the Alexandria database"}, "values": {"mean_charges_e": {"Ti": 1.43, "Rh": -1.21, "Zn": -0.11}, "charges_of_unlike_sites_e": {"Zn1": -0.23, "Zn2": 0.01}, "mean_basin_volumes_Å3": {"Ti": 9.9, "Rh": 19.6, "Zn": 13.8}}, "ground_state": {"method": "r²SCAN", "program": "our DFT code", "energy_above_hull_meV_per_atom": 71, "magnetic_order": "none"}, "run_times": {"this_property": ["Our DFT code, r²SCAN single point with Bader charges (8 atoms, 756 k-points): 20 s on 16 vCPUs (Intel Xeon)."]}}